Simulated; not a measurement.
{"formula": "Sr2SnGe2", "space_group": "Cmmm", "property": "optical response and colour of a metal", "method": {"name": "r²SCAN", "program": "our DFT code", "known_error": "In our tests on 21 metals, its reflectance near 633 nm missed the measured one by 4 percentage points in the median, but by 19 to 28 in copper, TiN and AuAl₂, and in an earlier test by 38 in VN."}, "notes": ["The spectrum is that of independent particles, without local fields or spin–orbit coupling. The free electrons' damping isn't calculated, but taken as 0.1 eV. The transitions between bands are smeared by 0.1 eV, and their lifetimes, which would smooth peaks and dips, are left out.", "A reflectance is a flat surface's at normal incidence, and the colour is that of its mirror reflection in daylight. They and ε are means over polarisations. The film is free-standing and has that mean ε, and the sunlight is AM1.5G. The sphere is far smaller than the wavelength, and a value for a range is a mean over photon energy. The dip is the lowest clear local minimum from 390 to 750 nm, and its place is only rough.", "The lowest plasmon is taken as the first energy at which ε₁ rises through zero with an ε₂ under 2, or under 5 if that zero is sharp. The strongest peak of energy loss can lie far higher. Over 8 eV ε₁ often grazes zero, so the plasmon can be many eV wide, and another zero could have counted. Its energy hasn't been tested against measurement."], "caution": "The crystal's structure or ground state is in some doubt; see the notes after the results.", "values": {"unscreened_plasma_energy_of_free_electrons_eV": 4.03, "least_unscreened_plasma_energy_over_polarisations_eV": 3.53, "polarisation_of_plasmon_and_onset": "along a", "lowest_plasmon_eV": 12.58, "interband_onset_eV": null, "reflectance_percent": {"450 nm": 43, "550 nm": 39, "633 nm": 40, "650 nm": 40}, "permittivity_at_633_nm": {"ε1": -0.37, "ε2": 13}, "dip_in_reflectance": {"wavelength_nm": 580, "reflectance_percent": 39}, "interband_ε2": {"0.5 eV": 24, "0.75 eV": 26, "1 eV": 24, "1.25 eV": 20, "1.5 eV": 14, "2 eV": 12, "3 eV": 12, "5 eV": 6.1}, "plasmonic_quality_−ε1/ε2_at_633_nm": 0.03, "colour_CIELAB": {"L*": 69, "a*": 0, "b*": -4, "C*": 4}, "sunlight_absorbed_by_an_opaque_piece_percent": 50, "daylight_through_a_10_nm_film_percent": 36, "width_of_hyperbolic_range_eV": 0.0, "absorption_of_a_small_sphere_in_water_um2_per_um3": {"400 to 700 nm": 15, "700 to 1350 nm": 10}, "mean_interband_ε2_from_800_to_2500_nm": 22}, "structure": {"cell": {"a": 4.022, "b": 14.984, "c": 4.685}, "sites": [["Sr", "4i", 0, 0.1283, 0], ["Sn", "2c", 0.5, 0, 0.5], ["Ge", "4j", 0, 0.3, 0.5]], "relaxed_in": "r²SCAN", "starting_structure": "a guess, made by putting other elements into another crystal's structure, and relaxing or resizing it with learned potentials"}, "ground_state": {"method": "r²SCAN", "program": "our DFT code", "energy_above_hull_meV_per_atom": 36, "magnetic_order": "none"}, "repeats": [{"of": "a metal's optical spectrum", "report": ["Where the record gives no value, any figure that this repeat has for it isn't a value either.", "Optical spectrum by independent particles, in VASP with r²SCAN, on the structure that r²SCAN relaxed in our DFT code, without local fields or spin–orbit coupling. It takes from our DFT code what the highest bands add to ε₁. The free electrons' damping isn't calculated, but taken as 0.1 eV. VASP smears the transitions by 0.19 eV, against 0.1 in our DFT code, so more of the lowest ones' absorption can show at 0.5 eV. VASP's usual k-meshes left some of the spectrum's values unsettled, so they are all from a denser run.", "The free electrons' plasma energy is 3.98 eV (4.5 along a, 3.8 along b and 3.5 along c). The plasmon is given for light polarised along a, where the crystal conducts best. That polarisation's ε₁ first rises through zero at 1.76 eV, but with an ε₂ of 10 that is too damped to count as a plasmon. The lowest zero that is sharp, or has little loss, is the plasmon at 12.59 eV.", "The transitions between bands give a mean ε₂ of 22 at 0.5 eV, 24 at 1 eV, 12 at 2 eV, 12 at 3 eV and 6.1 at 5 eV. For light polarised along a, their ε₂ is already over 1 at 0.3 eV, the lowest energy that is looked at, so no onset is given. A clear window, in which it stays under 1 just above the plasmon, is looked for only where the plasmon lies under 5 eV.", "At 633 nm (1.96 eV) the mean ε is 0.48 + 13i, which carries no surface plasmon at this wavelength, so that the quality −ε₁/ε₂ counts as 0, and a flat surface reflects 39%, as a mean over polarisations. By axis, ε is 2.8 + 9.9i along a, −4.5 + 24i along b and 3.1 + 4.1i along c. By axis it reflects 38% along a, 60% along b and 20% along c, a contrast of 40 points.", "It reflects 43% at 450 nm, 40% at 550 nm and 40% at 650 nm, with a dip to 39% at 605 nm. In daylight that is a lightness L* of 69, with a* = 0 (red is positive and green negative) and b* = −3 (yellow is positive and blue negative), for a chroma of 3.", "An opaque piece absorbs 50% of sunlight (AM1.5G), and a free film 10 nm thick, with its ε averaged over directions, would pass 36% of daylight.", "A sphere of it in water, far smaller than the wavelength, has a cross-section for absorption, in μm² for each μm³, of 15 from 400 to 700 nm and 10 from 700 to 1350 nm, as means over photon energy. It has no strong, clear peak between 0.5 and 5 eV, but rises to 87 by 5 eV. The sphere's plasmon needs ε₁ near −3.5 and a small ε₂.", "From 800 to 2500 nm the transitions between bands give a mean ε₂ of 22. Within that range their ε₂ is 22 at 0.5 eV, 24 at 0.75 eV, 24 at 1 eV, 20 at 1.25 eV and 15 at 1.5 eV.", "From 1.52 eV to 5.83 eV, ε₁ is negative for one polarisation and positive for another, and that is the widest of several such stretches. But to count as hyperbolic it has to be larger in size than ε₂ in both, and no such range is 0.05 eV wide. Within that stretch it comes nearest at 3.52 eV, where ε is −0.60 + 15i along a, −8.5 + 13i along b and 4.8 + 7.4i along c.", "These values are from the mean of the spectra on several k-meshes, whose plasma energies are 3.9, 4.0 and 4.0 eV."]}], "notes_on_the_results": {"notes": ["The free electrons' plasma energy is 4.03 eV (4.5 along a, 4.0 along b and 3.5 along c). The plasmon is given for light polarised along a, where the crystal conducts best. That polarisation's ε₁ first rises through zero at 1.78 eV, but with an ε₂ of 9.7 that is too damped to count as a plasmon. The lowest zero that is sharp, or has little loss, is the plasmon at 12.58 eV.", "Up to 8 eV, the mean ε₂ of the transitions between bands has a local peak of 27 at 0.8 eV. For light polarised along a, the ε₂ of the transitions between bands is already over 1 at 0.3 eV, the lowest energy that is looked at, so no onset is given. A clear window, in which it stays under 1 just above the plasmon, is looked for only where the plasmon lies under 5 eV.", "At 633 nm, by axis, ε is 2.7 + 9.8i along a, −6.7 + 24i along b and 2.9 + 3.8i along c. Depending on the polarisation, it reflects 37% along a, 62% along b and 19% along c, a contrast of 43 points.", "The absorption of a small sphere of it in water has no strong, clear peak between 0.5 and 5 eV, but rises to 87 μm² per μm³ by 5 eV. The sphere's plasmon needs ε₁ near −3.5 and a small ε₂.", "From 1.45 eV to 5.84 eV, ε₁ is negative for one polarisation and positive for another, and that is the widest of several such stretches. But to count as hyperbolic it has to be larger in size than ε₂ in both, and no such range is 0.05 eV wide. Within that stretch it comes nearest at 3.92 eV, where ε is −4.2 + 11i along a, −8.0 + 6.3i along b and 5.5 + 7.6i along c.", "The remaining notes are on the crystal's structure and ground state.", "Learned potentials relaxed some other structures of this formula and put them higher, and DFT didn't calculate them, so one may still be lower."]}, "run_times": {"this_property": ["Our DFT code, r²SCAN single point with independent-particle optics (5 atoms, 450 k-points, 225-point k-mesh for the optics, 81 bands, k·p interpolation between the k-points): 45 s on 4 vCPUs (Intel Xeon)."]}}